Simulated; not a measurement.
{"formula": "C14H15N3O5S2", "space_group": "P1", "property": "spin–orbit splittings at the band edges", "method": {"name": "r²SCAN with spin–orbit coupling", "program": "dft", "known_error": "In our tests on 11 semiconductors with no atom heavier than tellurium, r²SCAN's split-off energies were typically 5% under the measured ones (in Carrier and Wei, arXiv:cond-mat/0403409), while its gaps are usually too narrow, and its spin splittings have had only one test against measurement (Sakano et al., arXiv:1205.3005)."}, "notes": ["The bands, and so the gap, were made self-consistent with spin–orbit coupling, with no atom moved.", "Coordinates of k are in the reciprocal axes of the conventional cell.", "The remaining notes are on the crystal's structure and ground state.", "In a crystal of molecules, the gap in r²SCAN+rVV10 was typically 35 to 45% narrower than by G₀W₀ in our tests."], "structure": {"cell": {"a": 5.958, "b": 7.772, "c": 17.174, "alpha": 79.88, "beta": 88.14, "gamma": 86.59}, "sites": [["C", "1a", 0, 0, 0], ["C", "1a", 0.032, 0.7479, 0.3899], ["C", "1a", 0.0419, 0.0697, 0.2126], ["C", "1a", 0.0706, 0.3418, 0.9214], ["C", "1a", 0.0911, 0.0124, 0.0793], ["C", "1a", 0.2563, 0.9951, 0.2312], ["C", "1a", 0.3066, 0.9393, 0.0979], ["C", "1a", 0.3885, 0.9301, 0.1736], ["C", "1a", 0.4712, 0.4093, 0.1719], ["C", "1a", 0.4889, 0.2507, 0.6007], ["C", "1a", 0.4768, 0.7715, 0.7115], ["C", "1a", 0.5202, 0.4874, 0.0945], ["C", "1a", 0.5798, 0.2447, 0.5258], ["C", "1a", 0.5848, 0.7805, 0.6384], ["C", "1a", 0.582, 0.838, 0.7698], ["C", "1a", 0.6155, 0.3175, 0.6535], ["C", "1a", 0.6177, 0.4203, 0.2321], ["C", "1a", 0.7166, 0.5758, 0.0773], ["C", "1a", 0.7927, 0.3042, 0.5046], ["C", "1a", 0.7938, 0.8513, 0.6221], ["C", "1a", 0.7885, 0.9136, 0.7551], ["C", "1a", 0.8138, 0.5109, 0.215], ["C", "1a", 0.8287, 0.3782, 0.6343], ["C", "1a", 0.8624, 0.5886, 0.1373], ["C", "1a", 0.894, 0.9188, 0.6811], ["C", "1a", 0.9155, 0.3717, 0.5588], ["C", "1a", 0.9692, 0.5298, 0.2795], ["C", "1a", 0.9599, 0.0794, 0.137], ["H", "1a", 0.0553, 0.9766, 0.6693], ["H", "1a", 0.0794, 0.4206, 0.5416], ["H", "1a", 0.0971, 0.9363, 0.4538], ["H", "1a", 0.1219, 0.5922, 0.2555], ["H", "1a", 0.1046, 0.6043, 0.8786], ["H", "1a", 0.1263, 0.9476, 0.9619], ["H", "1a", 0.2578, 0.54, 0.3898], ["H", "1a", 0.3221, 0.9908, 0.2897], ["H", "1a", 0.3488, 0.709, 0.4308], ["H", "1a", 0.3432, 0.1687, 0.9291], ["H", "1a", 0.3198, 0.3382, 0.1852], ["H", "1a", 0.3253, 0.2025, 0.6184], ["H", "1a", 0.3155, 0.7138, 0.7225], ["H", "1a", 0.399, 0.3882, 0.9082], ["H", "1a", 0.4089, 0.887, 0.0531], ["H", "1a", 0.4066, 0.4788, 0.0475], ["H", "1a", 0.5558, 0.8721, 0.1873], ["H", "1a", 0.5796, 0.3571, 0.2923], ["H", "1a", 0.7539, 0.6354, 0.0168], ["H", "1a", 0.7929, 0.1381, 0.1231], ["H", "1a", 0.8287, 0.9549, 0.4121], ["H", "1a", 0.8649, 0.296, 0.4466], ["H", "1a", 0.8738, 0.8531, 0.5647], ["H", "1a", 0.8671, 0.9664, 0.8011], ["H", "1a", 0.8307, 0.5398, 0.8983], ["H", "1a", 0.9227, 0.4282, 0.6775], ["H", "1a", 0.8614, 0.9118, 0.0065], ["H", "1a", 0.937, 0.1201, 0.2572], ["H", "1a", 1.0137, 0.4051, 0.3173], ["H", "1a", 1.0152, 0.6586, 0.1242], ["O", "1a", 0.2118, 0.8206, 0.8524], ["O", "1a", 0.2802, 0.3055, 0.415], ["O", "1a", 0.2801, 0.0322, 0.5085], ["O", "1a", 0.2839, 0.6596, 0.5909], ["O", "1a", 0.3233, 0.2812, 0.7457], ["O", "1a", 0.53, 0.9423, 0.9062], ["O", "1a", 0.5306, 0.6293, 0.9022], ["O", "1a", 0.575, 0.0823, 0.4053], ["O", "1a", 0.5747, 0.7117, 0.5135], ["O", "1a", 0.6316, 0.3801, 0.7796], ["N", "1a", -0.0015, 0.5056, 0.8968], ["N", "1a", 0.2338, 0.6674, 0.3966], ["N", "1a", 0.2871, 0.2952, 0.9272], ["N", "1a", 0.4733, 0.7126, 0.5768], ["N", "1a", 0.5167, 0.326, 0.7321], ["N", "1a", 0.9833, 0.8907, 0.4197], ["S", "1a", 0.4171, 0.1592, 0.4579], ["S", "1a", 0.4538, 0.8077, 0.8657], ["S", "1a", 0.8186, 0.6757, 0.3389], ["S", "1a", 0.8604, 0.1948, 0.9443]], "relaxed_in": "r²SCAN+rVV10", "starting_structure": "a measured one from the Crystallography Open Database"}, "values": {"r²SCAN_gap_without_the_coupling_eV": 2.13, "r²SCAN_gap_with_the_coupling_eV": 2.13, "valence_top_at": "near k = (0.33, −0.08, 0.25)", "conduction_bottom_at": "zone-boundary point k = (0.5, 0, 0)", "valence_spin_splitting_meV": 0, "conduction_spin_splitting_meV": 0, "conduction_spin_splitting_coefficient_α_eV_Å": "under 0.05"}, "ground_state": {"method": "r²SCAN+rVV10", "program": "dft", "energy_above_hull_meV_per_atom": 275, "magnetic_order": "none"}, "notes_on_the_results": {"notes": ["Without the coupling, neither edge is a threefold level that lies clear of the other bands, so no split-off energy is given.", "Spins at the valence edge: the band's two branches lie within 1 meV of each other. The edge is a valley away from the k-points at which time reversal makes them meet, so it has no linear coefficient.", "Spins at the conduction edge: the band's two branches lie within 1 meV of each other. Near the zone-boundary point k = (0.5, 0, 0) they have no splitting that is linear in k, or one with a coefficient under 0.05 eV Å."]}, "run_times": {"this_property": ["r²SCAN single point, 2 runs (78 atoms): 8 s (12 k-points) and 2.1 min (60 k-points) on 16 vCPUs.", "r²SCAN single point with band energies, 2 runs (78 atoms, 12 k-points): 47 s (bands at 68 k-points) and 48 s (bands at 30 k-points) on 16 vCPUs.", "r²SCAN+SOC single point with band energies (78 atoms, 12 k-points, with a search for the band edges over many further k-points): 6.5 min on 16 vCPUs (Intel Xeon).", "Together these used 2.8 vCPU-hours."]}}